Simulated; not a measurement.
{"formula": "Na2Rh2SnO6", "space_group": "C2/m", "property": "orbital make-up of the electronic states", "method": {"name": "r²SCAN, with Löwdin's projections of the states", "program": "our DFT code", "known_error": "In our tests on 61 crystals, our DFT code and VASP agreed within 0.05 eV on a centre and 1 point on a share nine times in ten, but another choice of orbitals often changes a share by 10 to 60% of itself, and typically moves a centre by 0.1 eV, or by 0.3 for an early metal's d and 0.7 for a metal's p."}, "notes": ["Our DFT code projects the states on free atoms' orbitals, made orthogonal by Löwdin's method, and our own script averages over energy, so counts and shares are approximate.", "A shell's centre is the mean energy of the middle 80% of its filled states, over all its element's atoms, and its marks are the means around their 10% and 90% points. Its count includes its share of the bonds, so a formally empty shell has one too.", "What a shell has below the lowest energy that is counted, as in the 2s bands of N, O and F, is left out, so its count can be short.", "Energies are from the valence-band top, and states are counted down to −12 eV, or −17 for Sn 5s. A shell may have gaps between its marks, so its centre is a mean and needn't be a level. Weight in a distant band can pull a mark far out, and the centre too.", "The shares of the highest filled and the lowest empty state are means over any states that are degenerate with them. Those within 0.3 eV can differ, since a flatter band nearby can outweigh that state.", "The rest of the states lies in shells that aren't named, such as most elements' outer s, or in no orbital, as between the atoms. Most metals' empty p shells aren't projected on, so their neighbours' counts and shares take in part of that weight.", "These states are calculated without spin–orbit coupling, which would split Sn 5p.", "The remaining notes are on the crystal's structure and ground state.", "In our tests on compounds of Rh, Ir, Pd, Pt or Au with oxygen or a halogen, the gap in r²SCAN was typically 30 to 50% narrower than HSE06's, which may itself be too wide."], "structure": {"cell": {"a": 5.345, "b": 9.353, "c": 5.719, "beta": 109.93}, "sites": [["Na", "4g", 0, 0.1734, 0], ["Rh", "4h", 0, 0.334, 0.5], ["Sn", "2c", 0, 0, 0.5], ["O", "4i", 0.2606, 0, 0.303], ["O", "8j", 0.2357, 0.171, 0.6943]], "relaxed_in": "r²SCAN", "starting_structure": "a calculated one from the Alexandria database"}, "values": {"filled_shells": {"Rh 4d": {"electrons_per_atom": 7.3, "centre_eV": -2.02, "lower_mark_eV": -5.7, "upper_mark_eV": -0.2}, "Sn 5s": {"electrons_per_atom": 0.7, "centre_eV": -6.78, "lower_mark_eV": -7.9, "upper_mark_eV": -0.9}, "Sn 5p": {"electrons_per_atom": 0.8, "centre_eV": -5.41, "lower_mark_eV": -6.3, "upper_mark_eV": -2.5}, "O 2p": {"electrons_per_atom": 5.0, "centre_eV": -3.95, "lower_mark_eV": -6.1, "upper_mark_eV": -1.6}}, "shares_within_0.3_eV_of_the_valence_band_top_percent": {"Rh 4d": 73, "O 2p": 24, "Sn 5p": 1, "the rest": 2}, "shares_within_0.3_eV_of_the_conduction_band_bottom_percent": {"Rh 4d": 58, "O 2p": 22, "Sn 5p": 5, "the rest": 14}, "shares_of_the_highest_filled_state_percent": {"Rh 4d": 74, "O 2p": 24, "Sn 5p": 1, "the rest": 1}, "shares_of_the_lowest_empty_state_percent": {"Rh 4d": 60, "O 2p": 18, "Sn 5p": 6, "the rest": 16}}, "ground_state": {"method": "r²SCAN", "program": "our DFT code", "energy_above_hull_meV_per_atom": 12, "magnetic_order": "none"}, "run_times": {"this_property": ["Our DFT code, r²SCAN single point with density of states (11 atoms, 180 k-points, 1,859-point k-mesh for the density of states): 67 s on 16 vCPUs (Intel Xeon)."]}}